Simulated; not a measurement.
{"property": "core-level binding energies and their shifts (XPS)", "surface": "bare Cu₂O(111)", "species": "SiHCl3 (trichlorosilane), after a reaction on the surface. It is split into Cl2HSi (bonded to the surface's Cu and O) and Cl (bonded to the surface's Cu). Within the adsorbate 1 Si–Cl bond opened.", "structure_from": "r²SCAN+rVV10 in our DFT code relaxed it, after a search with a learned potential. That search was for the whole adsorbate and met this product on the way, so other products may lie lower, and the barrier to it wasn't calculated.", "series": ["Core levels of the products of the adsorption of the chlorosilanes on bare Cu₂O(111), changing the number of Cl", "Core levels of the products of the adsorption of SiHCl3 on bare oxides, changing the oxide"], "slab": "The slab was cut from the bulk crystal, with 4 trilayers, of which the lowest 2 are held. Its back is bare and relaxed. Here its cell has 32 O, 64 Cu, Si, H and 3 Cl in all, on 1.24 nm², which makes 0.81 of the added species per nm². This is the stoichiometric face, whose singly bonded Cu have sunk sideways, 1.6 Å from their sites, and move easily. A face without them may be more stable, and wasn't tried. The clean face is metastable, as a rearranged form of a slab of 96 atoms lies about 0.1 eV lower in r²SCAN+rVV10.", "definition": "A binding energy is the energy that takes one electron out of that atom's core shell, with the other electrons relaxed and the nuclei held, as in the main line of an X-ray photoelectron spectrum (XPS). It counts from the clean face's vacuum level, with the substrate's own lines held where they are on the clean face, as spectra are aligned in practice. A measured spectrum counts from the sample's Fermi level, and so lies several eV lower, so it's the distances between the lines here, the substrate's included, that compare with one. A shift is this line less the other, so that a positive one is a higher binding energy. Its initial-state part is the change in the depth of the shell's Kohn–Sham level without a hole, and its final-state part is the rest, which is negative where the hole is better screened. Satellites, multiplets and vibrations are left out.", "method": "Plane-wave PAW DFT in VASP 6.6.1, in r²SCAN, HSE06 and PBEsol, all on that one structure, with a cutoff of 450 eV, real-space projectors, Gaussian smearing of 0.05 eV, the Γ point, and the Coulomb kernel cut off across the vacuum. The PAW files are O, Cu, Si_GW, H and Cl_GW. Each energy is the difference of two self-consistent total energies, with and without the hole (ΔSCF). The hole is spherical and has no spin, and the rest of the core is frozen. The runs have no spin. The electron leaves the slab. Our own classical correction turns the thin slab, with a hole in every cell, into a thick solid with one hole. It treats the hole as a charge in a layered dielectric (after Komsa and Pasquarello, Phys. Rev. Lett. 110, 095505, 2013), whose permittivity is the slab's own answer to a field in r²SCAN. With a hole the bands' fillings are held, with few or no empty bands, so VASP's warnings of too few bands and of their order are expected. The energy is minimised until a step gains under 3 meV, or for at most 16 steps (twice, if those still gain over 30), in PBEsol from the ground state's orbitals, and then in each other functional from the last one's. That aims at the state which grows out of the ground state, though where the hole pulls an empty level down, electrons can drift into it. Charges are Bader's, from critic2, and count the hole's own. They're only a rough guide to a shift, since a hole makes its atom's basin swell, and the border between two atoms of one element moves easily. So a species' gain of Bader electrons overstates what the hole draws from the slab, most of all where its atom is bonded to the surface. A bond here is a distance within about 0.4 Å of the sum of two covalent radii. For H that is 0.3 Å, so a line's fragment may be named without an H that bridges to the surface.", "scale": "The calculation gives only differences, so each functional is made to match one measured line of each element, which no shift depends on: Si 2p3/2 at 107.1 eV in SiH4 gas (our estimate from the 107.3 eV that Ozaki et al., 2016 give for Si 2p, which we take for the doublet's centre); Cl 2p3/2 at 207.39 eV in HCl gas (as given by Beach, 1985); Cu 2p3/2 at 932.7 eV from the Fermi level in copper (as given by the X-Ray Data Booklet), with HSE06 made to match r²SCAN on Cu(hfac)(vtms) gas instead; O 1s at 539.9 eV in H2O gas (as given by Ozaki et al., 2016). ", "known_errors": "Our lab check was on OH, water and small molecules on oxides, half of them on TiO₂. r²SCAN missed 14 measured shifts between two lines of one element in one sample by 0.30 eV on average, or 11% of their mean size (HSE06 by 0.31 eV and PBEsol by 0.29 eV), and by 1.1 at most, and had the right sign in 14 of the 14 of 0.2 eV or more. It missed 4 distances between lines of unlike elements by 0.34 eV on average, or 0.16% (HSE06 by 0.26 eV and PBEsol by 0.53 eV), and by 0.5 at most. That met our own marks. It had no case like this one, with such a species on this sort of substrate, so these values' errors may be larger. A transition metal's own line in a compound is less sure: r²SCAN missed 6 measured shifts of Ti, Cr, Fe and Co between gases by 0.45 eV on average, or 18% (HSE06 by 0.30 eV). The scale of Cu is set in a metallic crystal, and carries over to other materials less well. On such scales r²SCAN's binding energies of gases were off from measurements by -0.1 to +0.1 eV for Sn, -1.2 to -0.3 eV for Ti, -1.1 to -0.3 eV for Cr, +0.3 to +0.4 eV for Fe and +0.2 to +0.9 eV for Co (at most 0.3%), and no other element was tested. A distance between such a line and another element's has that error too, and shifts between like compounds should be surer. On the molecules by which we chose the PAW files, r²SCAN's shifts differed on average from those of all-electron PySCF, whose whole core relaxes, by 0.18 eV for Si (7%; 6 molecules; 0.11 eV in the final-state part alone), 0.09 eV for Cl (3%; 7 molecules; 0.03 eV in the final-state part alone), 0.09 eV for Cu (16%; 3 molecules; 0.10 eV in the final-state part alone) and 0.03 eV for O (2%; 8 molecules; 0.05 eV in the final-state part alone). In tests on a few insulators and semiconductors, a line moved by 0.03 eV on average and 0.16 at most with the holes twice as far apart, at the same coverage (21 holes, in PBEsol); by 0.03 eV on average and 0.10 at most with a thicker slab (9 holes, in PBEsol); by 0.01 eV on average and 0.08 at most with a finer k-mesh (15 holes, in PBEsol); by 0.03 eV on average and 0.13 at most with a cutoff of 600 eV and exact projectors (9 holes, in r²SCAN). Between our thin slabs of one compound, the distance of the substrate's own lines from each other varies by up to about 0.4 eV (0.7 in SrTiO₃). No shift of a surface species from a free molecule was checked against measurements, and such a one also has the error of the face's vacuum level. The lines are for this coverage, and include the field of the species in the other cells. In three PBEsol tests outside metals, a quarter of the coverage moved a line by 0.14 to 0.37 eV, or 14 to 27% of the species' change to the vacuum level. A line also depends on its structure: bonds 0.02 Å shorter moved one molecule's Hf 4f by 0.22 eV.", "substrate": {"about": "Its own lines are of a hole on one atom near the clean slab's middle, which is only 4 Å under its outermost atoms, moved by their initial-state shifts to the mean of that element's atoms there.", "binding_energy_eV": {"Cu 2p3/2": {"r²SCAN": 937.39, "HSE06": 937.46, "PBEsol": 937.4}, "O 1s": {"r²SCAN": 535.73, "HSE06": 535.67, "PBEsol": 536.01}}, "standard_deviation_of_those_atoms'_levels_in_r²SCAN_eV": {"Cu": 0.1, "O": 0.0}, "electronic_permittivity_in_the_slab's_middle_in_r²SCAN": 9.7, "change_of_the_vacuum_level_from_the_clean_face's_in_r²SCAN_eV": -0.05}, "lines": [{"line": "Si 2p3/2", "atom": "Si1", "which_is": "Si in Cl2HSi, bonded to H and 2 Cl, and to O of the surface", "atoms_like_it_with_itself": 1, "bond_lengths_ang": {"H": [1.46], "Cl": [2.02, 2.14], "surface O": [1.62]}, "height_over_the_clean_face's_outermost_heavy_atom_ang": 1.5, "doubt": "Its energy was slow to settle, probably as electrons drifted into a level that the hole pulls down. So every functional's value may include some or all of that transfer, and a measured line may be split, or lie higher. ", "binding_energy_eV": {"r²SCAN": 108.08, "HSE06": 108.28, "PBEsol": 107.88}, "shifts": [{"from": "free SiHCl3's Si bonded to H and 3 Cl", "eV": {"r²SCAN": -1.46, "HSE06": -1.33, "PBEsol": -1.5}, "initial-state_part_in_r²SCAN_eV": 0.33, "final-state_part_in_r²SCAN_eV": -1.79}], "in_r²SCAN": {"bader_charge_without_and_with_the_hole_e": [2.88, 2.33], "species'_gain_of_bader_electrons_with_the_hole": 0.45, "correction_for_the_hole's_images_already_included_eV": 2.55}}, {"line": "Cl 2p3/2", "atom": "Cl2", "which_is": "Cl, bonded to Cu of the surface", "atoms_like_it_with_itself": 1, "bond_lengths_ang": {"surface Cu": [2.1]}, "height_over_the_clean_face's_outermost_heavy_atom_ang": 1.3, "binding_energy_eV": {"r²SCAN": 203.13, "HSE06": 203.1, "PBEsol": 203.22}, "shifts": [{"from": "free SiHCl3's Cl bonded to Si", "eV": {"r²SCAN": -3.47, "HSE06": -3.49, "PBEsol": -3.37}, "initial-state_part_in_r²SCAN_eV": -1.09, "final-state_part_in_r²SCAN_eV": -2.38}], "in_r²SCAN": {"bader_charge_without_and_with_the_hole_e": [-0.58, 0.04], "species'_gain_of_bader_electrons_with_the_hole": 0.33, "correction_for_the_hole's_images_already_included_eV": 2.47}}, {"line": "Cl 2p3/2", "atom": "Cl3", "which_is": "Cl in Cl2HSi, bonded to Si, and to Cu of the surface", "atoms_like_it_with_itself": 1, "bond_lengths_ang": {"Si": [2.14], "surface Cu": [2.24]}, "height_over_the_clean_face's_outermost_heavy_atom_ang": 1.5, "binding_energy_eV": {"r²SCAN": 205.7, "HSE06": 205.75, "PBEsol": 205.63}, "shifts": [{"from": "free SiHCl3's Cl bonded to Si", "eV": {"r²SCAN": -0.91, "HSE06": -0.84, "PBEsol": -0.96}, "initial-state_part_in_r²SCAN_eV": 1.15, "final-state_part_in_r²SCAN_eV": -2.06}], "in_r²SCAN": {"bader_charge_without_and_with_the_hole_e": [-0.7, -0.05], "species'_gain_of_bader_electrons_with_the_hole": 0.27, "correction_for_the_hole's_images_already_included_eV": 2.55}}, {"line": "Cl 2p3/2", "atom": "Cl4", "which_is": "Cl in Cl2HSi, bonded to Si", "atoms_like_it_with_itself": 1, "bond_lengths_ang": {"Si": [2.02]}, "height_over_the_clean_face's_outermost_heavy_atom_ang": 2.9, "doubt": "Its energy was slow to settle, probably as electrons drifted into a level that the hole pulls down. So every functional's value may include some or all of that transfer, and a measured line may be split, or lie higher. ", "binding_energy_eV": {"r²SCAN": 205.62, "HSE06": 205.68, "PBEsol": 205.55}, "shifts": [{"from": "free SiHCl3's Cl bonded to Si", "eV": {"r²SCAN": -0.98, "HSE06": -0.92, "PBEsol": -1.04}, "initial-state_part_in_r²SCAN_eV": 0.48, "final-state_part_in_r²SCAN_eV": -1.46}], "in_r²SCAN": {"bader_charge_without_and_with_the_hole_e": [-0.73, 0.03], "species'_gain_of_bader_electrons_with_the_hole": 0.24, "correction_for_the_hole's_images_already_included_eV": 2.8}}, {"line": "Cu 2p3/2", "atom": "Cu5", "which_is": "surface Cu bonded to O, and to Cl of the species", "atoms_like_it_with_itself": 1, "bond_lengths_ang": {"O": [1.89], "species Cl": [2.24]}, "height_over_the_clean_face's_outermost_heavy_atom_ang": -0.6, "binding_energy_eV": {"r²SCAN": 937.75, "HSE06": 937.88, "PBEsol": 937.74}, "shifts": [{"from": "the substrate's own line", "eV": {"r²SCAN": 0.35, "HSE06": 0.41, "PBEsol": 0.34}, "initial-state_part_in_r²SCAN_eV": -0.36, "final-state_part_in_r²SCAN_eV": 0.71}], "in_r²SCAN": {"bader_charge_without_and_with_the_hole_e": [0.49, 1.03], "correction_for_the_hole's_images_already_included_eV": 2.25}}, {"line": "Cu 2p3/2", "atom": "Cu6", "which_is": "surface Cu bonded to O, and to Cl of the species", "atoms_like_it_with_itself": 1, "bond_lengths_ang": {"O": [1.85], "species Cl": [2.1]}, "height_over_the_clean_face's_outermost_heavy_atom_ang": -0.7, "binding_energy_eV": {"r²SCAN": 937.71, "HSE06": 937.8, "PBEsol": 937.71}, "shifts": [{"from": "the substrate's own line", "eV": {"r²SCAN": 0.32, "HSE06": 0.34, "PBEsol": 0.32}, "initial-state_part_in_r²SCAN_eV": 0.14, "final-state_part_in_r²SCAN_eV": 0.18}], "in_r²SCAN": {"bader_charge_without_and_with_the_hole_e": [0.5, 1.04], "correction_for_the_hole's_images_already_included_eV": 2.22}}, {"line": "O 1s", "atom": "O7", "which_is": "surface O bonded to 3 Cu, and to Si of the species", "atoms_like_it_with_itself": 1, "bond_lengths_ang": {"Cu": [1.91, 1.96, 2.04], "species Si": [1.62]}, "height_over_the_clean_face's_outermost_heavy_atom_ang": 0.0, "binding_energy_eV": {"r²SCAN": 537.36, "HSE06": 537.39, "PBEsol": 537.47}, "shifts": [{"from": "the substrate's own line", "eV": {"r²SCAN": 1.63, "HSE06": 1.72, "PBEsol": 1.47}, "initial-state_part_in_r²SCAN_eV": 0.78, "final-state_part_in_r²SCAN_eV": 0.85}], "in_r²SCAN": {"bader_charge_without_and_with_the_hole_e": [-1.43, -0.9], "correction_for_the_hole's_images_already_included_eV": 2.38}}], "agreement_of_the_functionals": {"shifts_whose_sign_they_agree_on": 7, "shifts_whose_sign_they_disagree_on": 0, "their_mean_span": "0.12 eV, or 10% of the shifts' mean size"}, "clean_face's_top_atoms'_binding_energies_in_r²SCAN_eV": ["O bonded to 3 Cu, 0.0 Å deep: 535.11", "Cu bonded to 2 O, 0.7 Å deep: 937.66", "O bonded to 4 Cu, 1.1 Å deep: 536.13", "Cu bonded to O, 1.2 Å deep: 937.54", "O bonded to 4 Cu, 2.5 Å deep: 535.58"], "structure": {"about": "In Å, with z along the outward normal. The atoms with lines are numbered, and the rest of the species and the slab's nearest atoms follow.", "cell_ang": [[11.965, 0.0, 0.0], [-5.982, 10.362, 0.0], [0.0, 0.0, 22.0]], "atoms": ["Si1 0.00 0.00 0.00", "Cl2 -3.28 0.23 -0.23", "Cl3 2.12 0.29 0.00", "Cl4 -0.33 -1.44 1.37", "Cu5 2.61 0.28 -2.19", "Cu6 -3.57 0.71 -2.26", "O7 -0.35 -0.50 -1.51", "H -0.54 1.31 0.36", "O -3.90 0.86 -4.07", "O 2.18 0.91 -3.92", "Cu 0.80 -1.70 -2.43", "Cu -1.93 -1.36 -2.28", "Cu -1.01 1.00 -2.72", "Cu 5.19 0.30 -2.24", "Cu 3.78 -2.08 -2.28", "Cu 3.62 0.00 -4.67", "Cu -2.33 0.07 -4.66", "Cu -5.37 3.06 -2.14", "Cu -2.38 3.44 -2.32", "Cu -5.04 -1.93 -2.19", "Cu -3.91 2.60 -4.70", "O 5.10 2.10 -2.62", "Cu 0.67 0.10 -4.63", "Cu -5.37 -0.06 -4.70", "Cu 3.76 3.29 -2.20", "O -6.66 -1.39 -1.63", "O 2.16 -2.93 -2.62", "O -3.34 -2.54 -2.60", "O -0.65 2.88 -2.60", "O -3.94 3.97 -1.57", "Cu 2.22 2.64 -4.60"]}, "run_times": ["the ground state of a slab in VASP, in PBEsol and then r²SCAN and then HSE06, with its answer to a field (101 atoms): 2,713 s on 16 vCPUs (Intel Xeon).", "a core hole of a slab in VASP, in PBEsol and then r²SCAN and then HSE06, 7 runs (101 atoms): 1,565 to 2,629 s each on 16 vCPUs (AMD EPYC, Intel Xeon)."]}